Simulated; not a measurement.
{"formula": "LaHfRh2", "space_group": "P4/mmm", "property": "electric field gradients and quadrupole couplings", "method": {"name": "r²SCAN", "program": "dft", "known_error": "In our tests on 74 crystals, 83 quadrupole couplings of various elements lay typically 10% from the measured ones, and within 25% four times in five, though small ones can be far off."}, "notes": ["The gradients are for atoms at rest. Vzz is the tensor's principal value of largest size. A coupling is the size of eQVzz/h, for the isotope's tabulated quadrupole moment Q (Stone, IAEA, INDC(NDS)-0833, 2021).", "Spin–orbit coupling is left out, which can move the gradients at and beside Hf. In our tests it moved some heavy elements' by next to nothing, and Bi's in Bi₂Se₃ by over half."], "caution": "Some of these results are doubtful; see the notes after them.", "values": {"sites": {"La": {"Vzz_1e21_V_per_m2": -21.2, "asymmetry": 0.0, "Vzz_axis": "along c", "isotope": "139La", "quadrupole_coupling_size_MHz": 106, "highest_NQR_line_MHz": 22.6}, "Hf": {"Vzz_1e21_V_per_m2": 5.37, "asymmetry": 0.0, "isotope": "177Hf", "quadrupole_coupling_size_MHz": 437, "highest_NQR_line_MHz": 93.7}, "Rh": {"Vzz_1e21_V_per_m2": -0.39, "asymmetry": 0.0}}}, "structure": {"cell": {"a": 3.28, "c": 7.366}, "sites": [["La", "1a", 0, 0, 0], ["Hf", "1b", 0, 0, 0.5], ["Rh", "2h", 0.5, 0.5, 0.2967]], "relaxed_in": "r²SCAN", "starting_structure": "a calculated one from the Alexandria database"}, "ground_state": {"method": "r²SCAN", "program": "dft", "energy_above_hull_meV_per_atom": 92, "magnetic_order": "none"}, "notes_on_the_results": {"notes": ["At Hf and Rh, a coarser mesh of k-points may change the gradient by up to a quarter, or by 0.04 × 10²¹ V/m² where it is small.", "The remaining notes are on the crystal's structure and ground state.", "Another structure of this formula, one built by analogy with a form of HfZrRh₂, in space group Cmcm, lies 41 meV per atom below the crystal."]}, "run_times": {"this_property": ["r²SCAN single point with electric field gradients (4 atoms, 12,500 k-points): 27 s on 16 vCPUs (Intel Xeon).", "r²SCAN single point with electric field gradients (4 atoms, 5,054 k-points): 37 s on 4 vCPUs (Intel Xeon).", "Together these used 9.7 vCPU-minutes."]}}